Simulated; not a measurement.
{"formula": "KCuSnTe3", "space_group": "P2_1/m", "property": "electric field gradients and quadrupole couplings", "method": {"name": "r²SCAN+rVV10", "program": "dft", "known_error": "In our tests on 74 crystals, 83 quadrupole couplings of various elements lay typically 10% from the measured ones, and within 25% four times in five, though small ones can be far off."}, "notes": ["The gradients are for atoms at rest. Vzz is the tensor's principal value of largest size. A coupling is the size of eQVzz/h, for the isotope's tabulated quadrupole moment Q (Stone, IAEA, INDC(NDS)-0833, 2021). A site's number counts its element's sites in the structure's order.", "Spin–orbit coupling is left out, which can move the gradients at and beside Sn and Te. In our tests it moved some heavy elements' by next to nothing, and Bi's in Bi₂Se₃ by over half.", "The remaining notes are on the crystal's structure and ground state.", "r²SCAN+rVV10 puts Cu's and Ag's filled d levels too high, so such a compound's gap is typically 0.6 to 1.1 eV too narrow, and can close."], "caution": "Some of these results are doubtful; see the notes after them.", "values": {"sites": {"K": {"Vzz_1e21_V_per_m2": -0.78, "asymmetry": 0.38, "isotope": "39K", "quadrupole_coupling_size_MHz": 1.14, "highest_NQR_line_MHz": 0.584}, "Cu": {"Vzz_1e21_V_per_m2": 2.19, "asymmetry": 0.0, "Vzz_axis": "towards a neighbouring Te", "isotope": "63Cu", "quadrupole_coupling_size_MHz": 11.7, "highest_NQR_line_MHz": 5.84}, "Sn": {"Vzz_1e21_V_per_m2": -4.64, "asymmetry": 0.07}, "Te1": {"Vzz_1e21_V_per_m2": 22.0, "asymmetry": 0.96}, "Te2": {"Vzz_1e21_V_per_m2": 14.6, "asymmetry": 0.54}, "Te3": {"Vzz_1e21_V_per_m2": -20.4, "asymmetry": 0.42}}}, "structure": {"cell": {"a": 9.726, "b": 4.248, "c": 9.727, "beta": 108.99}, "sites": [["K", "2e", 0.241, 0.25, 0.1945], ["Cu", "2e", 0.5674, 0.25, 0.0641], ["Sn", "2e", 0.146, 0.25, 0.6706], ["Te", "2e", 0.4639, 0.25, 0.7859], ["Te", "2e", 0.8315, 0.25, 0.5414], ["Te", "2e", 0.8541, 0.25, 0.1179]], "relaxed_in": "r²SCAN+rVV10", "starting_structure": "a calculated one from the Alexandria database"}, "ground_state": {"method": "r²SCAN+rVV10", "program": "dft", "energy_above_hull_meV_per_atom": 36, "magnetic_order": "none"}, "notes_on_the_results": {"notes": ["At Cu, a coarser mesh of k-points changes the gradient by 6%.", "By Löwdin's projections, Cu's d orbitals hold 9.78 electrons, and dxy + dx²−y² − (dxz + dyz)/2 − dz² is +0.07, with z along the axis of Vzz. These counts move charge from anions to cations, so they compare only between sites with like neighbours, and to about 0.03 electron. A positive imbalance makes Vzz more positive, but uneven p orbitals, which aren't counted, often outweigh it.", "At K, Sn, Te1, Te2 and Te3, a coarser mesh of k-points may change the gradient by up to a quarter, or by 0.04 × 10²¹ V/m² where it is small.", "Where the asymmetry is near 1, Vzz's sign and axis say little.", "The remaining notes are on the crystal's structure and ground state.", "Spin–orbit coupling takes the ground state's density of states at the Fermi level from 0.10 to 0.12 per eV per atom."]}, "run_times": {"this_property": ["r²SCAN+rVV10 single point with electric field gradients, 2 runs (12 atoms): 24 s (240 k-points) and 30 s (480 k-points) on 16 vCPUs (Intel Xeon).", "r²SCAN+rVV10 single point (12 atoms, 240 k-points): 28 s on 16 vCPUs (Intel Xeon).", "Together these used 22 vCPU-minutes."]}}